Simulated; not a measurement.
{"formula": "SrCaAu6", "space_group": "Pm-3", "property": "optical response and colour of a metal", "method": {"name": "r²SCAN", "program": "dft", "known_error": "In our tests on 21 metals, its reflectance near 633 nm missed the measured one by 4 percentage points in the median, but by 19 to 28 in copper, TiN and AuAl₂, and in an earlier test by 38 in VN."}, "notes": ["The spectrum is that of independent particles, without local fields or spin–orbit coupling. The free electrons' damping isn't calculated, but taken as 0.1 eV. The transitions between bands are smeared by 0.1 eV, and their lifetimes, which would smooth peaks and dips, are left out.", "A reflectance is a flat surface's at normal incidence, and the colour is that of its mirror reflection in daylight. They and ε are means over polarisations. The film is free-standing and has that mean ε, and the sunlight is AM1.5G. The sphere is far smaller than the wavelength, and a value for a range is a mean over photon energy. The dip is the lowest clear local minimum from 390 to 750 nm, and its place is only rough.", "r²SCAN puts the filled d bands of Au too high, so any transitions from them begin too low, in a true metal by some tenths of an eV.", "The lowest plasmon is taken as the first energy at which ε₁ rises through zero with an ε₂ under 2, or under 5 if that zero is sharp. The strongest peak of energy loss can lie far higher. Over 8 eV ε₁ often grazes zero, so the plasmon can be many eV wide, and another zero could have counted. Its energy hasn't been tested against measurement."], "values": {"unscreened_plasma_energy_of_free_electrons_eV": 5.47, "lowest_plasmon_eV": 10.24, "interband_onset_eV": null, "reflectance_percent": {"450 nm": 44, "550 nm": 39, "633 nm": 43, "650 nm": 45}, "permittivity_at_633_nm": {"ε1": -0.45, "ε2": 10}, "dip_in_reflectance": {"wavelength_nm": 540, "reflectance_percent": 39}, "interband_ε2": {"0.5 eV": 24, "0.75 eV": 32, "1 eV": 15, "1.25 eV": 11, "1.5 eV": 12, "2 eV": 9.8, "3 eV": 13, "5 eV": 4.8}, "plasmonic_quality_−ε1/ε2_at_633_nm": 0.05, "colour_CIELAB": {"L*": 70, "a*": 4, "b*": -4, "C*": 6}, "sunlight_absorbed_by_an_opaque_piece_percent": 43, "daylight_through_a_10_nm_film_percent": 39, "absorption_of_a_small_sphere_in_water_um2_per_um3": {"400 to 700 nm": 19, "700 to 1350 nm": 9.1}, "mean_interband_ε2_from_800_to_2500_nm": 19}, "structure": {"cell": {"a": 5.544}, "sites": [["Sr", "1a", 0, 0, 0], ["Ca", "1b", 0.5, 0.5, 0.5], ["Au", "6f", 0.2526, 0, 0.5]], "relaxed_in": "r²SCAN", "starting_structure": "a calculated one from the Alexandria database"}, "ground_state": {"method": "r²SCAN", "program": "dft", "energy_above_hull_meV_per_atom": 104, "magnetic_order": "none"}, "notes_on_the_results": {"notes": ["The mean ε₁ first rises through zero at 2.00 eV, but with an ε₂ of 10 that is too damped to count as a plasmon. The lowest zero that is sharp, or has little loss, is the plasmon at 10.24 eV.", "Up to 8 eV, the mean ε₂ of the transitions between bands has local peaks of 31 at 0.7 eV and 14 at 2.9 eV. It is already over 1 at 0.3 eV, the lowest energy that is looked at, so no onset is given. A clear window, in which it stays under 1 just above the plasmon, is looked for only where the plasmon lies under 5 eV.", "The absorption of a small sphere of it in water has no strong, clear peak between 0.5 and 5 eV, but rises to 79 μm² per μm³ by 5 eV. The sphere's plasmon needs ε₁ near −3.5 and a small ε₂."]}, "run_times": {"this_property": ["r²SCAN single point with independent-particle optics (8 atoms, 432 k-points, 127 bands, k·p interpolation between the k-points): 83 s on 4 vCPUs (Intel Xeon)."]}}